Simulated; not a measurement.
{"formula": "YbPo", "space_group": "Fm-3m", "property": "surface energy and work function", "of": {"face": "(1 1 0)", "termination": "YbPo, with YbPo at 2.27 Å beneath it as cut"}, "method": {"name": "r²SCAN+rVV10 on a slab", "program": "dft", "known_error": "In our r²SCAN tests, work functions were 0.2 eV too low on average and up to 0.7 (37 faces of 16 crystals), and five elements' mean surface energies within 21% of measurement; compounds' are untested."}, "notes": ["The surface stress is rough: in our test on one face of a metal, it went from 0.8 to 1.9 N/m with the mesh and the thickness.", "The cut breaks 13.8 Yb–Po (3.20 Å) bonds per nm², for the two new faces together.", "The values leave out spin–orbit coupling.", "The remaining notes are on the crystal's structure and ground state.", "Nearly all the compounds of Po from which the hull is built are copies of like elements' compounds, so a missing competing phase is likelier than usual.", "r²SCAN binds trivalent Yb too weakly, by about 0.6 eV for each Yb atom beyond its usual error, and divalent YbCl₂ by 0.4, in our tests against measurement. It also puts Yb's filled 4f levels too high, which narrows the gap of a compound of divalent Yb or closes it."], "caution": "The crystal's structure or ground state is in some doubt; see the notes after the results.", "structure": {"cell": {"a": 6.407}, "sites": [["Yb", "4a", 0, 0, 0], ["Po", "4b", 0.5, 0.5, 0.5]], "relaxed_in": "r²SCAN+rVV10", "starting_structure": "a measured one from the Crystallography Open Database", "slab": {"atoms": 14, "thickness_A": 15.9, "surface_cell": {"a": 4.53, "b": 6.41, "gamma": 90.0}}}, "values": {"surface_energy_J_per_m2": 0.82, "work_function_eV": 3.09, "tensile_surface_stress_averaged_over_directions_N_per_m": 0.5, "outer_atoms_move_out_from_slab_middle_A": {"Yb": -0.22, "Po": 0.16}}, "ground_state": {"method": "r²SCAN+rVV10", "program": "dft", "energy_above_hull_meV_per_atom": 0, "magnetic_order": "none"}, "notes_on_the_results": {"notes": ["The slab is bare and stoichiometric. A learned potential (PET-MAD) chose its cut and starting positions, from which r²SCAN+rVV10 relaxed it. A reconstruction may have been missed, and no other thickness was tried.", "Another cut of this face gives 0.71 J/m².", "The remaining notes are on the crystal's structure and ground state.", "Its volume ends 6% smaller than in the measured structure from which it began, which is beyond the usual error.", "Spin–orbit coupling takes the ground state's density of states at the Fermi level from 0.28 to 4.67 per eV per atom. So large a change may come from a sharp peak, and is then unreliable."]}, "run_times": {"this_property": ["The learned potential PET-MAD, first guess at the structure, which DFT may not use (2 atoms): 9 s on 4 vCPUs (Intel Xeon).", "The learned potential PET-MAD, screening and relaxations of candidate slabs, 3 runs (at most 112 atoms): from 22 s (1 face) to 59 s (8 faces) on 16 vCPUs, summing to 1.8 min.", "r²SCAN+rVV10 relaxation in a fixed cell, 5 runs (cell with vacuum): from 37 s (10 atoms, 64 k-points, 3 steps) to 14 min (28 atoms, 24 k-points, 4 steps) on 16 vCPUs, summing to 26 min.", "r²SCAN+rVV10 single point, 5 runs: from 3.6 min (2 atoms, 3,024 k-points) to 6.5 min (4 atoms, 1,512 k-points) on 4 vCPUs (Intel Xeon), summing to 26 min.", "r²SCAN+rVV10 single point, 4 runs (cell with vacuum): from 2.2 min (14 atoms, 108 k-points) to 5.6 min (16 atoms, 84 k-points) on 16 vCPUs, summing to 14 min.", "Together these used 13 vCPU-hours.", "These runs were for 5 cuts of its faces together."]}}